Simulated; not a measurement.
{"formula": "YMn2Al2C", "space_group": "P4/mmm", "property": "magnetic moments under pressure", "method": {"name": "r²SCAN, from cells of slightly less and more volume with the shape and atoms relaxed, at 0 K", "program": "dft", "known_error": "In our tests of r²SCAN on three strongly magnetic metals, the net moment's fall with pressure was within 12% of the measured one in two of them, but three times too small in YFe₂, and in 29 crystals whose d ln m/d ln V was 1 or more, another meta-GGA found no magnetic order in half, and typically differed by a factor of two in the rest."}, "notes": ["r²SCAN can give V, Cr or Mn moments that are too large, or that the real metal lacks, and may then make it far too soft. In one test, on ten metals in which a third or more of the atoms were of those elements and had at least 1 μB, three bulk moduli were 24 to 43% below the measured ones, and the rest within 18%.", "The remaining notes are on the crystal's structure and ground state.", "r²SCAN can give a metal moments that are too large, or that the real one lacks, and can choose the wrong order."], "values": {"log_moment_slope_with_log_volume": 1.32, "hydrostatic_bulk_modulus_GPa": 104}, "structure": {"cell": {"a": 4.021, "c": 5.651}, "sites": [["Y", "1a", 0, 0, 0], ["Mn", "2e", 0, 0.5, 0.5], ["Al", "2h", 0.5, 0.5, 0.2234], ["C", "1b", 0, 0, 0.5]], "relaxed_in": "r²SCAN", "starting_structure": "a calculated one from the Alexandria database"}, "ground_state": {"method": "r²SCAN", "program": "dft", "energy_above_hull_meV_per_atom": 101, "magnetic_order": "antiferromagnetic"}, "notes_on_the_results": {"notes": ["With 2% less and more volume (steps of 0.02 in ln V), and the shape and atoms relaxed, in the same magnetic order, the pressure changes by +2.12 and −2.05 GPa, which is a bulk modulus of 104 GPa. Each 1% of volume changes a by 0.32% and c by 0.36%.", "The integral of the spin density's size, which is 1.13 μB per atom, changes by −2.82% when squeezed and by +2.48% when stretched, so d ln m/d ln V is 1.32."]}, "run_times": {"this_property": ["r²SCAN relaxation in a fixed cell, 7 runs (12 atoms, 432 k-points, spin-polarised): from 10 s to 29 s (both of those: 2 steps) on 16 vCPUs, summing to 1.7 min."]}}